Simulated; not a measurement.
{"material": "amorphous SiO₂/largely crystalline HfO₂ with an oxide layer of 75% Mg and 25% Y", "family": "dipole layers between amorphous silica and largely crystalline hafnia", "design": {"dopant": "Mg", "codopant": "Y", "share": 25}, "added_cations_1e14_per_cm2": {"Mg": 5.44, "Y": 1.81}, "method": "Learned potentials made this structure. NEP89 quenched the two films, and PET-MAD relaxed them, and then, with every mass set to 25 u, melted the middle of the stack at 5000 K, held it at 3200 K for 4.5 ps, cooled it to 1400 K in 9 ps and then to 100 K, and relaxed it. r²SCAN at 500 eV (PAW, Γ point, dipole correction) then relaxed it for up to 12 steps, towards 0.12 eV/Å. Atoms tagged 0 stayed where the potentials put them, and those tagged 2 moved as one body. The undoped stacks' and crystalline oxides' values were calculated beforehand in the DFT code, with the same PAW files. A threshold shift is the vacuum step of a blank, which is the same stack with a layer of HfO₂, less this stack's.", "check_against_measurements": "This method missed its check: for six elements, differences between mean shifts were 0.32 V off, where 0.25 was allowed and predicting no change gives 0.44. That supports a large change's direction, and not its size. The other quantities are unchecked. Measured with Y alone, in other stacks: −0.14 V for 0.1 nm of its oxide, and −0.22 V for 0.7 nm (Zheng et al., IEEE Transactions on Electron Devices, 2022).", "limits": "There is no silicon channel, gate metal or fixed charge, and the layer was put at the interface by hand. The potentials have no explicit long-range electrostatics. PET-MAD's energies favour large dipoles more than r²SCAN's do, so it probably exaggerates differences between layers. The slab's free faces can set its gap. The melt's height is fixed by an assumed volume for each oxide, which the added thickness mostly repeats.", "note": "This is one small glass. Its step scatters from glass to glass by 0.6 to 1.2 V, depending on the layer, so only the mean of many is a prediction. A state's shares are as the DFT code divides it among the atoms, and another division would give other shares.", "zero_of_the_shifts": "The blank only adds HfO₂ to HfO₂, which should shift nothing, yet its vacuum step lies 0.26 ± 0.05 V from that of the stack with no layer, for an unknown cause. So the zero of these shifts is unsure by about that much, and those from the blank were mostly more negative than the measured ones.", "threshold_shift_of_all_cells_V": {"mean": -0.3, "standard_error": 0.068, "cells": 128, "mean_from_the_stack_with_no_layer": -0.035}, "r2SCAN": {"vacuum_step_hafnia_less_silica_eV": 0.019, "slab_gap_eV": 3.986, "highest_filled_state_shares": {"O": 0.95, "Si": 0.0, "Hf": 0.04, "Mg": 0.0, "Y": 0.0}, "lowest_empty_state_shares": {"O": 0.7, "Si": 0.27, "Hf": 0.01, "Mg": 0.01, "Y": 0.01}, "threshold_shift_V": -1.315, "largest_force_left_eV_per_angstrom": 0.074, "dopants": {"Mg": {"effective_coordination_number": 4.18, "oxygen_bond_angstrom": 2.03, "share_of_its_oxygens_on_Si": 0.39, "share_of_its_oxygens_on_Hf": 0.78}, "Y": {"effective_coordination_number": 5.23, "oxygen_bond_angstrom": 2.29, "share_of_its_oxygens_on_Si": 0.56, "share_of_its_oxygens_on_Hf": 0.56}}, "Si_O_Si_bridges": 42, "oxygens_on_one_Si": 11, "O_O_bonds": 0}, "structure_from_the_learned_potentials": {"cell_angstrom": [10.5, 10.5, 28.0], "elements": "O O Si O O O O Si O O O Si O O O Si O Si Si O O O O O O O Si O Si Si O O O Si O O Si O Si O Si O O O O Si O O Si O Si O O O O Si O O Si O O Si Si O O Si Si O Si Si O O O O Hf O O O O O O O O O Hf Hf O Hf Hf O O Hf O Hf O O O Hf O Hf Hf O O O O O O Hf Hf O O O Hf Hf O O Hf O Hf O O Hf O O O Hf O O O O Hf Hf O Hf O O O Hf O O O O Hf Hf O Mg O O O Y Mg O Mg Mg O Mg O O Mg Y O", "tags": "10001001100001100100101100100110101011111001100111110011100001001111001122121112221222121112211211212121222122111212121122221221111222112111212111111111111111111", "positions_angstrom": [[6.375, 8.726, 9.886], [10.329, 9.98, 5.374], [3.38, 1.358, 6.078], [6.757, 5.049, 8.271], [0.6, 9.338, 9.957], [6.169, 8.656, 5.574], [4.841, 9.188, 7.757], [2.426, 9.566, 13.339], [4.289, 2.526, 13.029], [3.032, 5.545, 5.149], [8.821, 7.913, 5.45], [7.364, 7.682, 6.118], [7.902, 3.769, 6.302], [8.131, 6.883, 10.055], [3.405, 1.984, 10.511], [0.332, 0.782, 6.193], [10.494, 8.426, 7.483], [4.22, 2.035, 9.111], [10.331, 9.633, 8.572], [9.469, 2.91, 8.299], [9.21, 4.516, 10.445], [4.723, 3.605, 8.899], [4.946, 6.282, 9.879], [5.272, 0.747, 9.379], [10.488, 4.592, 6.594], [1.016, 7.548, 5.184], [10.19, 3.644, 9.558], [3.54, 8.05, 5.812], [9.413, 3.357, 6.738], [5.172, 7.641, 10.772], [9.759, 2.76, 12.757], [0.295, 0.471, 7.796], [0.369, 2.465, 10.383], [10.304, 8.426, 5.852], [4.099, 8.803, 10.277], [1.853, 0.997, 5.757], [0.068, 9.37, 11.533], [1.642, 10.336, 14.472], [3.252, 1.689, 12.122], [8.236, 3.792, 14.412], [0.349, 1.969, 11.907], [9.912, 2.078, 5.87], [6.963, 6.157, 5.814], [6.685, 4.709, 10.806], [0.871, 4.65, 9.064], [3.625, 4.202, 5.916], [1.872, 6.428, 7.315], [1.305, 8.754, 12.421], [7.846, 8.21, 9.216], [3.095, 8.281, 14.104], [5.718, 4.847, 9.5], [0.013, 0.43, 11.932], [3.558, 1.579, 7.684], [3.666, 2.724, 5.226], [2.886, 3.129, 15.28], [5.057, 9.658, 9.259], [3.356, 0.089, 12.436], [4.324, 0.111, 5.61], [2.386, 6.914, 5.831], [5.187, 4.408, 6.283], [7.48, 7.823, 7.717], [8.123, 5.54, 11.024], [4.714, 9.126, 6.155], [2.556, 3.998, 7.139], [9.154, 8.749, 11.89], [8.891, 2.33, 14.072], [4.311, 3.324, 14.477], [1.801, 2.256, 12.554], [6.7, 4.818, 6.66], [1.29, 4.928, 7.551], [8.442, 5.992, 12.514], [8.757, 9.534, 9.078], [6.364, 5.742, 22.786], [1.114, 8.496, 21.026], [2.819, 8.735, 17.48], [1.105, 5.769, 20.834], [7.078, 6.486, 14.759], [4.654, 4.916, 14.273], [6.312, 4.62, 19.24], [4.618, 8.498, 21.014], [4.616, 0.523, 20.829], [6.364, 0.492, 22.782], [10.112, 4.776, 16.03], [2.861, 5.744, 22.78], [9.866, 9.616, 21.323], [8.112, 1.779, 22.419], [2.955, 4.642, 19.223], [8.113, 7.028, 22.416], [6.222, 3.205, 17.679], [1.23, 10.28, 17.176], [1.967, 5.114, 16.999], [4.614, 1.781, 22.413], [4.612, 3.247, 21.024], [4.524, 0.729, 18.798], [4.529, 2.116, 17.343], [9.863, 8.181, 22.851], [2.831, 7.19, 18.826], [8.065, 0.549, 18.68], [6.361, 8.184, 22.838], [4.616, 6.043, 18.613], [4.613, 7.033, 22.408], [9.524, 7.735, 14.797], [6.361, 2.934, 22.847], [1.087, 2.503, 17.243], [1.109, 3.244, 21.023], [9.861, 5.739, 22.786], [8.12, 8.493, 21.026], [0.964, 0.938, 18.786], [9.859, 4.363, 21.316], [9.86, 2.932, 22.844], [7.808, 4.475, 17.182], [7.688, 1.848, 16.925], [8.184, 5.807, 18.713], [2.86, 4.364, 21.316], [9.893, 9.925, 19.189], [2.867, 8.183, 22.837], [2.936, 3.389, 17.611], [9.867, 0.491, 22.795], [9.493, 3.155, 17.029], [2.777, 1.892, 19.072], [2.861, 2.933, 22.843], [2.866, 9.616, 21.312], [8.119, 0.518, 20.838], [4.615, 5.768, 20.831], [6.533, 7.048, 18.335], [1.112, 1.78, 22.415], [2.868, 0.492, 22.78], [8.108, 9.593, 17.227], [9.624, 1.899, 18.689], [6.277, 9.79, 19.099], [9.332, 5.732, 14.405], [6.364, 4.365, 21.318], [8.11, 3.24, 21.023], [1.11, 7.03, 22.415], [4.534, 9.968, 17.178], [4.475, 7.449, 16.827], [8.111, 5.768, 20.834], [1.071, 6.094, 18.446], [5.69, 2.784, 15.217], [2.868, 9.839, 19.195], [1.109, 0.521, 20.834], [6.355, 1.816, 19.114], [6.37, 9.616, 21.312], [6.225, 8.763, 17.212], [5.622, 7.584, 12.28], [6.64, 0.907, 15.302], [9.93, 4.61, 19.0], [7.936, 1.062, 13.916], [0.765, 5.862, 13.972], [4.911, 7.132, 14.538], [1.223, 1.198, 15.672], [4.724, 4.635, 17.224], [10.003, 8.796, 17.421], [1.446, 4.576, 15.224], [9.687, 7.069, 18.344], [6.58, 4.594, 14.888], [9.978, 2.066, 15.297], [1.209, 7.695, 16.802], [1.042, 7.704, 14.674], [7.856, 8.397, 13.617], [6.301, 9.213, 15.157]]}, "structure_after_r2SCAN": {"cell_angstrom": [10.5, 10.5, 28.0], "elements": "O O Si O O O O Si O O O Si O O O Si O Si Si O O O O O O O Si O Si Si O O O Si O O Si O Si O Si O O O O Si O O Si O Si O O O O Si O O Si O O Si Si O O Si Si O Si Si O O O O Hf O O O O O O O O O Hf Hf O Hf Hf O O Hf O Hf O O O Hf O Hf Hf O O O O O O Hf Hf O O O Hf Hf O O Hf O Hf O O Hf O O O Hf O O O O Hf Hf O Hf O O O Hf O O O O Hf Hf O Mg O O O Y Mg O Mg Mg O Mg O O Mg Y O", "tags": "10001001100001100100101100100110101011111001100111110011100001001111001122121112221222121112211211212121222122111212121122221221111222112111212111111111111111111", "positions_angstrom": [[6.378, 8.73, 9.866], [10.329, 9.98, 5.374], [3.38, 1.358, 6.078], [6.757, 5.049, 8.271], [0.614, 9.242, 9.903], [6.169, 8.656, 5.574], [4.841, 9.188, 7.757], [2.335, 9.429, 13.23], [4.281, 2.412, 12.924], [3.032, 5.545, 5.149], [8.821, 7.913, 5.45], [7.364, 7.682, 6.118], [7.902, 3.769, 6.302], [8.123, 6.856, 9.998], [3.353, 1.911, 10.461], [0.332, 0.782, 6.193], [10.494, 8.426, 7.483], [4.221, 2.031, 9.108], [10.331, 9.633, 8.572], [9.469, 2.91, 8.299], [9.198, 4.502, 10.452], [4.723, 3.605, 8.899], [4.923, 6.29, 9.793], [5.302, 0.762, 9.356], [10.488, 4.592, 6.594], [1.016, 7.548, 5.184], [10.189, 3.641, 9.562], [3.54, 8.05, 5.812], [9.413, 3.357, 6.738], [5.154, 7.633, 10.7], [9.637, 2.618, 12.587], [0.295, 0.471, 7.796], [0.394, 2.442, 10.327], [10.304, 8.426, 5.852], [4.094, 8.814, 10.24], [1.853, 0.997, 5.757], [0.046, 9.269, 11.462], [1.416, 10.139, 14.29], [3.187, 1.606, 12.074], [8.094, 3.725, 14.176], [0.32, 1.887, 11.83], [9.912, 2.078, 5.87], [6.963, 6.157, 5.814], [6.657, 4.716, 10.789], [0.855, 4.661, 9.058], [3.625, 4.202, 5.916], [1.872, 6.428, 7.315], [1.267, 8.566, 12.292], [7.857, 8.216, 9.216], [3.015, 8.176, 14.018], [5.703, 4.849, 9.485], [0.082, 0.333, 11.82], [3.558, 1.579, 7.684], [3.666, 2.724, 5.226], [2.83, 3.04, 15.099], [5.071, 9.675, 9.252], [3.256, 0.001, 12.381], [4.324, 0.111, 5.61], [2.386, 6.914, 5.831], [5.187, 4.408, 6.283], [7.48, 7.823, 7.717], [8.097, 5.534, 10.995], [4.714, 9.126, 6.155], [2.556, 3.998, 7.139], [9.097, 8.721, 11.786], [8.71, 2.24, 13.878], [4.276, 3.235, 14.361], [1.749, 2.208, 12.517], [6.7, 4.818, 6.66], [1.29, 4.928, 7.551], [8.365, 6.044, 12.468], [8.752, 9.554, 9.052], [6.177, 5.463, 22.56], [0.927, 8.217, 20.799], [2.657, 8.462, 17.278], [0.918, 5.489, 20.608], [7.015, 6.408, 14.756], [4.645, 4.809, 14.131], [6.147, 4.352, 19.018], [4.431, 8.219, 20.787], [4.429, 0.244, 20.602], [6.177, 0.213, 22.555], [9.975, 4.596, 15.902], [2.674, 5.464, 22.554], [9.68, 9.337, 21.097], [7.925, 1.5, 22.192], [2.791, 4.373, 19.005], [7.926, 6.749, 22.189], [6.042, 2.933, 17.479], [1.049, 10.006, 16.956], [1.826, 4.876, 16.802], [4.427, 1.502, 22.186], [4.426, 2.967, 20.797], [4.34, 0.469, 18.58], [4.357, 1.85, 17.122], [9.677, 7.902, 22.624], [2.648, 6.928, 18.615], [7.911, 0.294, 18.474], [6.175, 7.904, 22.611], [4.424, 5.778, 18.411], [4.426, 6.754, 22.181], [9.433, 7.666, 14.756], [6.174, 2.654, 22.621], [0.917, 2.251, 17.023], [0.923, 2.965, 20.796], [9.674, 5.46, 22.56], [7.933, 8.214, 20.799], [0.805, 0.653, 18.578], [9.672, 4.084, 21.089], [9.673, 2.652, 22.617], [7.597, 4.271, 16.916], [7.56, 1.627, 16.75], [7.977, 5.572, 18.504], [2.673, 4.085, 21.089], [9.712, 9.648, 18.956], [2.68, 7.903, 22.61], [2.77, 3.133, 17.391], [9.68, 0.211, 22.568], [9.337, 2.955, 16.908], [2.603, 1.63, 18.849], [2.674, 2.653, 22.616], [2.68, 9.336, 21.086], [7.932, 0.238, 20.611], [4.428, 5.489, 20.604], [6.357, 6.799, 18.14], [0.925, 1.5, 22.188], [2.681, 0.212, 22.553], [7.934, 9.366, 16.998], [9.475, 1.634, 18.502], [6.113, 9.515, 18.877], [9.193, 5.638, 14.366], [6.177, 4.085, 21.091], [7.923, 2.96, 20.797], [0.924, 6.751, 22.188], [4.36, 9.702, 16.976], [4.324, 7.197, 16.627], [7.924, 5.488, 20.608], [0.882, 5.844, 18.21], [5.622, 2.665, 15.13], [2.67, 9.581, 18.97], [0.922, 0.242, 20.608], [6.176, 1.533, 18.897], [6.183, 9.336, 21.086], [6.068, 8.519, 17.032], [5.61, 7.532, 12.198], [6.508, 0.724, 15.131], [9.719, 4.325, 18.737], [7.742, 0.983, 13.698], [0.602, 5.731, 13.834], [4.839, 7.012, 14.373], [0.913, 0.918, 15.519], [4.564, 4.39, 17.018], [9.802, 8.515, 17.135], [1.306, 4.389, 15.025], [9.487, 6.81, 18.116], [6.52, 4.509, 14.971], [9.776, 1.93, 15.104], [1.052, 7.427, 16.604], [0.927, 7.574, 14.507], [7.786, 8.322, 13.539], [6.147, 9.074, 14.963]]}, "run_times": ["melt and quench of 2 cells with the learned potential PET-MAD, 64 runs (161 atoms): 2,203 to 5,291 s each on 4 vCPUs (AMD EPYC, Intel Xeon).", "r²SCAN relaxation, 128 runs (161 atoms): 107 to 1,640 s each on 16 vCPUs (AMD EPYC, Intel Xeon).", "HSE06 single point, 4 runs (161 atoms): 355 to 599 s each on 16 vCPUs (AMD EPYC)."]}